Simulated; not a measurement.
{"material": "amorphous B₄₃C₂₆H₂₂N₉ at 2.333 g/cm³", "family": "covalent amorphous films", "design": {"base": "B", "second": "N", "second_percent": 9, "third": "C", "third_percent": 26, "fourth": "H", "fourth_percent": 22, "packing": 89}, "nominal_atomic_percent": {"B": 43.0, "C": 26.0, "H": 22.0, "N": 9.0}, "method": "One cell of this glass, which learned potentials quenched from the melt and DFT then relaxed. One cell's values scatter about the glass's. Springs hindered gas molecules from forming while it was hot, and where there is Si they also hinder any O from bonding to C or H. The density is an input. So fast a quench leaves far more dangling bonds than a real film has, and the composition may really crystallise or unmix. VASP then calculated the cells in r²SCAN+rVV10 at one k-point, without spin. A cell counts as relaxed if no force is over 0.15 eV/Å. A learned potential proposes how the ions follow a strain or a field, and directions in which it slides are pinned. That can leave one cell's modulus a fifth too high. The moduli are Voigt's averages, an upper bound. Neighbours are counted within 0.4 Å of the sum of their covalent radii but not across four-membered rings, and their means are over the atoms other than hydrogen. The mean bond length averages each kind of bond's median, and leaves out bonds to hydrogen. The formation energy is from the elements' crystals and molecules, whose runs had their own cutoff and k-meshes, with no correction. The electrons' responses are plain r²SCAN's. The spectrum is of independent electrons on a finer mesh, with the empty bands raised by HSE06's shift. The index is at 633 nm, from ε∞ in a finite field, with that spectrum's dispersion. A defect's absorption can pull a cell's index below √ε∞.", "check_against_measurements": {"summary": "Against measurements on deposited films, at their measured densities, this method's mean error, and its root-mean-square error in a change, were: Young's modulus 15% high and 31% (9 cases, and 4 with no value); index 31% high and 76% (10 cases, and 7 with no value); dielectric constant κ 4% low and 23% (13 cases, and 1 with no value). Over amorphous materials of all sorts, they were 1% high and 2% for 50 bond lengths, and 1% high and 13% for 53 coordination numbers. The index did no better than predicting no change. No formation energy or thermal conductivity was compared.", "properties": {"Young's modulus": {"bar": "missed, with an error in a change of 31%, against a bar of 22% and 143% for predicting no change", "least_change_taken_as_resolved": "37%"}, "dielectric constant κ": {"bar": "missed, with an error in a change of 23%, against a bar of 15% and 40% for predicting no change", "least_change_taken_as_resolved": "27%"}, "mean bond length": {"bar": "missed, with an error in a change of 2.7% among films, against a bar of 2% and 22% for predicting no change", "least_change_taken_as_resolved": "4%"}, "mean coordination number": {"bar": "missed, with an error in a change of 13% (15% among films), against a bar of 10% and 69% for predicting no change", "least_change_taken_as_resolved": "17%"}}, "failed": {"refractive index": "an error in a change of 76%, against a bar of 3.5% and 18% for predicting no change"}}, "atoms_in_the_cell": {"B": 51, "C": 31, "H": 26, "N": 11}, "density_g_per_cm3": 2.333, "youngs_modulus_gpa": 258.266, "mean_coordination": 4.075, "mean_bond_length_angstrom": 1.614, "formation_energy_ev_per_atom": 0.035, "pressure_gpa": 11.733, "refractive_index": 2.714, "bulk_modulus_gpa": 188.953, "shear_modulus_gpa": 101.504, "electronic_dielectric_constant": 6.395, "hse06_gap_between_levels_at_gamma_ev": 1.506, "failures": ["It gave no ions' response. The learned potential, which proposes the ions' moves, kept sliding into other minima."], "structure_from_the_learned_potential": {"cubic_cell_side_angstrom": 9.228, "positions_angstrom": {"B": [[3.897, 2.019, 2.398], [4.061, 8.334, 8.339], [8.138, 5.055, 9.162], [4.877, 9.072, 3.96], [3.364, 1.28, 7.684], [9.138, 7.75, 7.687], [0.154, 0.774, 1.165], [0.22, 8.474, 2.227], [7.87, 6.089, 7.452], [1.38, 4.326, 9.132], [5.418, 1.769, 1.738], [7.531, 0.789, 6.007], [6.222, 3.529, 8.53], [8.511, 0.004, 7.241], [6.656, 2.703, 2.507], [7.246, 2.02, 8.749], [5.467, 1.534, 6.206], [6.456, 4.549, 1.821], [1.509, 3.471, 7.133], [5.269, 2.152, 3.473], [5.991, 7.369, 8.766], [1.595, 1.206, 3.03], [6.671, 8.807, 1.788], [7.832, 1.492, 3.17], [0.546, 8.619, 4.712], [0.274, 3.788, 1.327], [4.023, 3.218, 3.66], [6.424, 2.796, 0.834], [2.808, 5.285, 5.941], [5.737, 3.96, 3.685], [2.742, 6.346, 1.627], [2.757, 0.093, 1.01], [8.403, 1.508, 4.854], [1.476, 6.21, 4.205], [7.26, 5.293, 5.207], [3.548, 6.529, 7.646], [6.812, 0.885, 7.505], [0.535, 5.624, 2.154], [1.847, 3.817, 3.128], [6.994, 1.305, 1.293], [0.748, 1.218, 6.755], [2.676, 8.766, 3.067], [8.329, 6.866, 3.658], [8.952, 1.097, 8.763], [3.916, 5.206, 2.28], [0.485, 2.366, 2.184], [2.997, 7.886, 5.27], [5.1, 5.71, 8.085], [5.913, 6.71, 3.293], [3.957, 3.732, 7.745], [7.888, 6.747, 0.959]], "C": [[2.235, 0.766, 6.714], [4.515, 6.986, 9.01], [8.766, 2.587, 8.401], [5.382, 5.299, 2.774], [1.313, 8.628, 1.026], [3.679, 0.434, 8.987], [5.609, 1.083, 4.658], [1.398, 7.625, 7.293], [2.003, 6.581, 7.939], [3.783, 7.923, 6.868], [2.536, 7.873, 1.776], [7.031, 0.681, 4.503], [2.473, 3.433, 8.35], [0.198, 2.667, 7.055], [5.552, 8.195, 2.772], [6.996, 6.62, 4.41], [9.149, 0.4, 5.727], [8.972, 2.562, 3.862], [8.888, 6.453, 8.681], [8.808, 6.95, 2.229], [4.061, 5.084, 6.831], [1.208, 2.522, 3.631], [3.234, 3.752, 2.372], [1.091, 5.943, 8.828], [2.313, 8.499, 6.539], [6.41, 6.574, 7.551], [1.566, 5.573, 0.926], [8.073, 0.357, 2.102], [9.049, 3.808, 9.141], [2.807, 6.405, 4.862], [4.359, 2.296, 6.941]], "H": [[8.871, 4.602, 2.034], [7.008, 7.442, 5.13], [2.511, 1.19, 5.74], [8.556, 3.562, 3.896], [2.41, 2.463, 8.868], [7.194, 8.894, 4.174], [3.625, 6.144, 4.184], [9.001, 4.723, 6.403], [6.77, 3.816, 7.531], [4.703, 8.071, 2.099], [3.769, 2.536, 6.052], [4.873, 5.121, 6.099], [1.124, 4.266, 5.287], [0.016, 6.771, 5.551], [1.096, 8.152, 0.098], [7.58, 8.523, 9.179], [6.756, 3.303, 5.431], [8.758, 2.987, 6.258], [4.232, 6.82, 0.808], [4.594, 0.829, 0.224], [3.089, 3.348, 1.355], [4.69, 4.33, 0.494], [3.451, 3.268, 4.679], [5.963, 0.055, 7.738], [6.055, 6.942, 6.597], [4.637, 8.12, 6.216]], "N": [[7.194, 5.394, 0.933], [5.04, 4.348, 8.77], [2.851, 0.988, 2.277], [6.944, 7.958, 0.528], [0.291, 7.12, 4.618], [8.232, 5.362, 6.295], [3.523, 8.753, 4.235], [1.085, 9.064, 3.44], [1.163, 5.106, 3.41], [1.789, 4.317, 6.039], [6.541, 4.138, 4.899]]}}, "structure_relaxed_by_dft": {"cubic_cell_side_angstrom": 9.228, "positions_angstrom": {"B": [[3.929, 2.047, 2.499], [4.062, 8.359, 8.361], [8.037, 5.068, 9.194], [5.002, 9.107, 3.939], [3.457, 1.28, 7.665], [9.192, 7.767, 7.753], [0.211, 0.758, 1.188], [0.791, 8.095, 2.328], [7.841, 6.047, 7.483], [1.24, 4.35, 9.096], [5.35, 1.895, 1.662], [7.642, 0.258, 5.999], [5.593, 3.161, 8.056], [8.588, 0.022, 7.386], [6.619, 3.003, 2.192], [7.221, 1.969, 8.501], [5.616, 1.419, 6.2], [6.444, 4.687, 1.892], [1.434, 3.439, 7.102], [5.449, 2.171, 3.385], [6.043, 7.335, 8.851], [1.569, 1.155, 3.037], [6.781, 8.836, 1.775], [7.997, 2.006, 2.478], [0.578, 8.618, 4.736], [0.232, 3.795, 1.328], [4.081, 3.101, 3.804], [5.993, 2.418, 0.297], [2.755, 5.293, 5.943], [5.533, 4.062, 3.84], [2.668, 6.256, 1.686], [2.681, 0.331, 0.92], [8.493, 1.217, 4.659], [1.458, 6.211, 4.222], [7.241, 5.314, 5.214], [3.557, 6.579, 7.679], [6.846, 0.769, 7.374], [0.454, 5.552, 2.204], [1.834, 3.83, 3.228], [6.876, 1.442, 1.168], [0.781, 1.22, 6.803], [3.044, 8.762, 2.925], [8.364, 6.898, 3.669], [9.156, 1.184, 8.787], [3.889, 5.223, 2.34], [0.523, 2.382, 2.18], [3.01, 7.901, 5.22], [5.1, 5.734, 8.183], [5.934, 6.748, 3.295], [3.68, 4.046, 8.033], [7.956, 6.821, 0.928]], "C": [[2.308, 0.815, 6.708], [4.537, 7.039, 9.08], [8.67, 2.598, 8.381], [5.353, 5.367, 2.842], [1.418, 8.704, 0.985], [3.674, 0.463, 8.995], [5.767, 1.067, 4.618], [1.444, 7.653, 7.311], [2.013, 6.624, 8.0], [3.801, 7.939, 6.896], [2.359, 7.738, 2.001], [7.135, 0.479, 4.625], [2.318, 3.43, 8.374], [0.119, 2.656, 7.009], [5.644, 8.237, 2.741], [7.02, 6.616, 4.387], [9.228, 0.361, 5.796], [8.981, 2.454, 3.818], [8.89, 6.487, 8.695], [8.861, 6.974, 2.241], [3.933, 5.128, 6.93], [1.231, 2.494, 3.636], [3.243, 3.788, 2.549], [1.057, 5.929, 8.839], [2.369, 8.525, 6.507], [6.39, 6.523, 7.606], [1.494, 5.526, 0.976], [7.974, 0.588, 1.876], [8.92, 3.834, 9.154], [2.801, 6.405, 4.863], [4.585, 2.236, 7.078]], "H": [[8.774, 4.579, 2.076], [7.062, 7.443, 5.107], [2.533, 1.265, 5.72], [8.549, 3.424, 4.067], [2.312, 2.507, 8.963], [7.407, 9.031, 3.821], [3.619, 6.081, 4.207], [9.099, 4.882, 6.325], [6.437, 3.691, 7.389], [4.807, 8.093, 2.039], [4.085, 2.789, 6.273], [4.805, 4.984, 6.281], [1.104, 4.25, 5.246], [0.007, 6.776, 5.572], [1.188, 8.16, 0.1], [7.578, 8.59, 9.115], [6.609, 3.378, 5.552], [8.679, 2.934, 6.185], [4.203, 6.86, 0.871], [4.598, 0.8, 0.254], [3.044, 3.392, 1.534], [4.854, 4.271, 0.626], [3.445, 2.87, 4.771], [5.977, 9.196, 7.686], [6.034, 6.928, 6.661], [4.666, 8.093, 6.25]], "N": [[7.096, 5.517, 0.903], [4.865, 4.393, 8.849], [2.908, 0.949, 2.29], [7.002, 8.018, 0.509], [0.292, 7.131, 4.649], [8.218, 5.377, 6.322], [3.634, 8.757, 4.211], [0.893, 9.126, 3.467], [1.094, 5.084, 3.481], [1.754, 4.3, 6.018], [6.486, 4.176, 4.94]]}}, "run_times": ["melt and quenches on learned NEPs in LAMMPS, and an anneal on PET-MAD-S 1.6, 6 runs (116 to 119 atoms): 4,823 to 5,318 s each on 4 vCPUs (AMD EPYC, Intel Xeon).", "r²SCAN+rVV10 relaxation in VASP, 6 runs (116 to 119 atoms): 451 to 860 s each on 16 vCPUs (AMD EPYC, Intel Xeon).", "r²SCAN response to a field in VASP, 4 runs (116 to 119 atoms): 404 to 791 s each on 16 vCPUs (AMD EPYC, Intel Xeon).", "r²SCAN+rVV10 force constants in VASP, with no result: 357 s on 16 vCPUs (AMD EPYC).", "r²SCAN+rVV10 elastic constants in VASP, 4 runs (116 to 119 atoms): 731 to 1,162 s each on 16 vCPUs (AMD EPYC, Intel Xeon).", "HSE06 levels in VASP, 4 runs (116 to 119 atoms): 36 to 66 s each on 16 vCPUs (AMD EPYC, Intel Xeon).", "r²SCAN optical spectrum in VASP, 4 runs (116 to 119 atoms): 156 to 265 s each on 16 vCPUs (AMD EPYC, Intel Xeon).", "r²SCAN+rVV10 force constants in VASP, 3 runs (116 to 119 atoms): 506 to 898 s each on 16 vCPUs (AMD EPYC).", "r²SCAN+rVV10 elastic constants in VASP, with no result, 2 runs: 281 to 310 s each on 16 vCPUs (AMD EPYC)."]}